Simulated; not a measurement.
{"series": "AlH(EtCp)* → AlH* + (EtCp)* (EtCp is ethylcyclopentadienyl, C7H9), on the clean faces of conductors", "what_changes": "the face", "about": "These values are gathered from the members' own records, and the series may have further members that aren't given here. A pair of members is compared in the methods that have both. The methods disagree on it if two put it in opposite orders, each by more than any stated margin, and it's otherwise too close to tell if one is within that margin. Signs are counted likewise. A percentage is null where the mean size is within the margin. Agreement between methods doesn't show that they're right.", "quantities": [{"quantity": "the reaction's energy, in eV", "methods_and_checks": ["Plane-wave PAW DFT. rev-vdW-DF2 made the structures and vibrations, from starts that learned potentials proposed, and r²SCAN+rVV10, optB88-vdW and RPBE are single points on those structures. optB88-vdW is close kin to rev-vdW-DF2, so their agreement shows little, and RPBE has no dispersion, so it binds large fragments too weakly. A star marks what is adsorbed. Each fragment is alone in its cell on a clean face, where a film that grows is crowded and rough. Energies are electronic, with no zero-point energy unless they say so. Against 9 binding energies of H, O and small molecules on Ru, Rh and Ir, derived from measurements, the mean absolute error was 0.33 eV (29% of the mean size) in rev-vdW-DF2, 0.49 (43%) in r²SCAN+rVV10, 0.33 (29%) in optB88-vdW and 0.29 (25%) in RPBE. In rev-vdW-DF2, all of them were too strong. RPBE's error is mostly that of NH₃ and two alkanes, which it binds too weakly or not at all. In rev-vdW-DF2, 7 differences between them of over 0.2 eV (0.61 on average) were 25% off, and 100% had the right sign. So rev-vdW-DF2 missed our pass mark (0.2 eV and 25%, with differences under 50% off and 85% right in sign). Trends between faces are barely tested. No measured case had a halogen, a precursor or a large ligand, or was on Mo or a compound. In all 26 whole reactions that were checked against tabulated enthalpies (of metal halides, carbonyls and RuO₄), all four methods put the way from the gaseous precursor to the film too far uphill, by a mean 1.6 to 1.9 eV a molecule (47% to 57% of the mean size). Their spread doesn't show this error, and how it's shared among the steps is unknown."], "members": [{"member": "CoAl(110)", "note": "AlH(EtCp)* has a ring that lies on the slab, and holds its Al by only one carbon, so it's well on the way to splitting.", "rev-vdW-DF2": 0.05, "r²SCAN+rVV10": 0.24, "optB88-vdW": -0.08, "RPBE": -0.35}, {"member": "IrAl(110)", "note": "AlH(EtCp)* has a ring that lies on the slab, and holds its Al by only one carbon, so it's well on the way to splitting.", "rev-vdW-DF2": 0.06, "r²SCAN+rVV10": 0.18, "optB88-vdW": -0.03, "RPBE": -0.13}, {"member": "NiAl(100)", "note": "AlH(EtCp)* has a ring that lies on the slab, and holds its Al by only one carbon, so it's well on the way to splitting.", "r²SCAN+rVV10": -0.8, "optB88-vdW": -0.77, "RPBE": -1.11}, {"member": "NiAl(110)", "rev-vdW-DF2": 0.37, "r²SCAN+rVV10": 0.3, "optB88-vdW": 0.52, "RPBE": 0.87}, {"member": "Ni₂Al₃(10-11)", "rev-vdW-DF2": -0.77, "r²SCAN+rVV10": -0.77, "optB88-vdW": -0.8, "RPBE": -0.34}, {"member": "RuAl(100)", "rev-vdW-DF2": -0.06, "r²SCAN+rVV10": 0.29, "optB88-vdW": -0.08, "RPBE": -0.05}, {"member": "RuAl(110)", "note": "AlH(EtCp)* has a ring that lies on the slab, and holds its Al by only one carbon, so it's well on the way to splitting.", "rev-vdW-DF2": -0.09, "r²SCAN+rVV10": -0.19, "optB88-vdW": -0.02, "RPBE": -0.11}]}, {"quantity": "the barrier, as the rise from the reactants to the highest of them, the top and the products, in eV"}]}